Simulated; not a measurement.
{"formula": "Sr9Sn3N2", "space_group": "P-3m1", "property": "band gap", "method": {"name": "HSE06, without phonons or spin–orbit coupling", "program": "dft", "known_error": "In our tests HSE06 left no gap in two magnets that are measured to have one of about 1 eV or more."}, "notes": ["The calculation keeps the crystal's symmetry, so it could miss a gap that needs orbitals or charges to order, or atoms to pair."], "caution": "The crystal's structure or ground state is in some doubt; see the notes after the results.", "values": {"band_gap_eV": 0.0}, "structure": {"cell": {"a": 7.44, "c": 9.137}, "sites": [["Sr", "3e", 0.5, 0, 0], ["Sr", "6i", 0.1746, 0.8254, 0.322], ["Sn", "1a", 0, 0, 0], ["Sn", "2d", "1/3", "2/3", 0.6626], ["N", "2d", "1/3", "2/3", 0.1708]], "relaxed_in": "r²SCAN", "starting_structure": "a calculated one from the Alexandria database"}, "ground_state": {"method": "r²SCAN", "program": "dft", "energy_above_hull_meV_per_atom": 0, "band_gap_eV": 0.0, "band_gap_with_spin_orbit_eV": 0.0, "magnetic_order": "ferromagnetic"}, "notes_on_the_results": {"notes": ["Neither spin has a gap at the Fermi level in HSE06.", "The remaining notes are on the crystal's structure and ground state.", "DFT often gives a metal weak moments that the real one lacks, so this one's may not be real."]}, "run_times": {"this_property": ["HSE06 single point with band energies (14 atoms, 36 k-points, bands at 8 k-points, spin-polarised): 2.0 min on 16 vCPUs (Intel Xeon Platinum 8488C)."]}}